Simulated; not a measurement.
{"formula": "KMoSbO5", "space_group": "P2_1/c", "property": "lattice thermal conductivity", "of": {"temperature_K": 600}, "method": {"name": "the phonons' Boltzmann equation with three-phonon, four-phonon and isotope scattering, and wave-like tunnelling between branches, on forces from r²SCAN", "program": "The DFT code, phono3py 4.13 and FourPhonon 1.3, with our own scripts for the force constants", "known_error": "In our tests near 300 K, some in PBEsol, crystals that were too anharmonic for this method or had imaginary modes came out at 0.3 to 4 times the measured value."}, "notes": ["The crystal is taken as perfectly ordered, and any mixing of its elements on one kind of site, as in a solid solution, would usually lower the conductivity, and greatly if their masses differ widely.", "Wavevectors q are in the reciprocal axes of the conventional cell.", "The values leave out spin–orbit coupling.", "The remaining notes are on the crystal's structure and ground state.", "In a wide-gap oxide of Ti, V, Nb, Ta, Mo or W, the gap in r²SCAN is typically 0 to 15% below the measured edge of absorption, by our tests."], "caution": "Some of these results are doubtful; see the notes after them.", "values": {"conductivity_W_per_m_K": null}, "structure": {"cell": {"a": 9.209, "b": 11.311, "c": 5.721, "beta": 107.58}, "sites": [["K", "4e", 0.1108, 0.1463, 0.0437], ["Mo", "4e", 0.2128, 0.5885, 0.0679], ["Sb", "4e", 0.4655, 0.1645, 0.7849], ["O", "4e", 0.0592, 0.6507, 0.14], ["O", "4e", 0.1643, 0.5685, 0.7532], ["O", "4e", 0.2622, 0.0537, 0.7179], ["O", "4e", 0.3577, 0.2385, 0.4668], ["O", "4e", 0.3796, 0.6805, 0.1668]], "relaxed_in": "r²SCAN", "starting_structure": "a calculated one from the Materials Project"}, "ground_state": {"method": "r²SCAN", "program": "dft", "energy_above_hull_meV_per_atom": 0, "magnetic_order": "none"}, "notes_on_the_results": {"notes": ["The conductivity isn't settled, since the calculation gives its phonons a mean width of 22.2% of their frequencies, counting none as over 100%, which is too wide for the method, whose limit is 8%. That width may be the method's error, since the crystal has stiff bonds, with phonons up to 960 cm⁻¹, and where such bonds swing, as in a molecular ion, this method can overstate four-phonon scattering. Without four-phonon scattering, whose calculated rates are unsure once they are so high, the mean width would be 7.4%. The fitted force constants give no imaginary phonon.", "The solution itself came to 0.75 W/(m K), as a mean over directions. That and the figures below may be far off, and count as no values. In our tests, crystals that were too anharmonic mostly came out at 0.4 to 0.9 times their measured conductivities, but CuI at 4 times. The force constants were fitted to the forces in 70 randomly displaced supercells, with Born charges found by perturbation theory with r²SCAN.", "By direction, the solution came to 0.73 W/(m K) along a, 0.79 along b and 0.71 along c.", "The heat capacity is 2.16 MJ/(m³ K). In displacements as large as classical thermal motion's, the cubic forces are 21% of the harmonic ones. The strongest bonds set that figure, which says little of a loosely held atom. Over all the modes, most of which carry little heat, the phonons' widths are on average 22.2% of their frequencies, and would be 7.4% without four-phonon scattering. Four-phonon collisions make 46% of the scattering of those that carry the heat.", "Half of the heat is carried by phonons below 84 cm⁻¹, and nine tenths below 764, in a spectrum that reaches 960 and whose widest gap runs from 383 to 465. Half is carried by free paths of over 0.69 nm, in modes that hold 2.3% of the heat capacity. Half is carried by phonons that are faster than 1.9 km/s, and half by those that live longer than 0.28 ps. These medians follow whichever modes still carry the heat, so more scattering can raise them.", "By frequency, in steps of 100 cm⁻¹ from zero, the shares of the heat are 51, 8, 5, 5, 2, 1, 11 and 13%, with 4% above 800. By branch, counted from the lowest at each wavevector, the first 6 carry 17, 19, 9, 2, 1 and 1%, and the other 90 together 52%.", "These are the 8 modes with the largest shares of the heat on this mesh of 225 wavevectors, each with its number of equivalent wavevectors, its frequency, speed and lifetime, and their joint share: branch 2 at q = (0, 1/5, 0), ×2, 15 cm⁻¹, 2.5 km/s, 6.7 ps, 2.2%; branch 1 at q = (1/5, 1/5, −1/9), ×4, 18 cm⁻¹, 1.9 km/s, 5.5 ps, 2.1%; branch 3 at q = (0, 0, 1/9), ×2, 23 cm⁻¹, 3.1 km/s, 3.6 ps, 2.0%; branch 2 at q = (0, 1/5, 1/9), ×4, 20 cm⁻¹, 2.2 km/s, 3.8 ps, 1.8%; branch 3 at q = (0, 1/5, 1/9), ×4, 30 cm⁻¹, 2.9 km/s, 2.1 ps, 1.8%; branch 2 at q = (0, 0, 1/9), ×2, 15 cm⁻¹, 2.2 km/s, 6.3 ps, 1.8%; branch 2 at q = (1/5, 1/5, 0), ×4, 20 cm⁻¹, 2.1 km/s, 3.6 ps, 1.8%; branch 2 at q = (1/5, 1/5, −1/9), ×4, 23 cm⁻¹, 2.1 km/s, 3.6 ps, 1.7%. The modes nearest Γ also stand for the longer waves that the mesh misses, so their shares, and those of the lowest frequencies, depend on the mesh. The four-phonon rates are sampled at random, so the lifetime and share of a mode that is scattered mostly that way can be far off.", "It would be 39% higher without four-phonon scattering, the same with one isotope of each element, and the same by relaxation times. Tunnelling between modes gives 74% of it, or 0.55 W/(m K), which is left out of the shares of the heat above. Our own correction for the longest sound waves, which phono3py's mesh samples poorly, gives 3% of the conductivity. In grains of 100 nm, whose walls scatter every phonon, it is 0.74 W/(m K), or 99% as much. That includes 0.55 W/(m K) of tunnelling, which was calculated again with the walls' scattering added to the modes' widths. Of the heat in those grains, tunnelling aside, half is carried below 105 cm⁻¹ and nine tenths below 764, and the lowest three branches carry 43%. With tunnelling, the conductivity within such a grain is 0.72 W/(m K) along a, 0.78 along b and 0.70 along c. Tunnelling isn't calculated again for the mean values without four-phonon scattering and with one isotope of each element, but is held at 0.55 W/(m K).", "By the fitted force constants, the lowest optical mode at Γ is 43 cm⁻¹, with 54% of its kinetic energy on Sb and 31% on O; and the lowest mode of the waves that double the cell, at q = (0, 1/2, 0), is 24 cm⁻¹, with 38% of its kinetic energy on Sb, 28% on O, 23% on Mo and 11% on K. Under 40 cm⁻¹ the fit can be off by tens of cm⁻¹, and can hide a weak instability. A mode can be low because its atoms are heavy, so these shares needn't show which atom is held most loosely.", "At 600 K its phonons are strongly damped. Heat then also shifts their frequencies, which is left out, and can change the value by a third or more. The widths and the four-phonon share may be too high, and the conductivity too low, since the crystal has stiff bonds, with phonons up to 960 cm⁻¹, and where such bonds swing, as in a molecular ion, this method can overstate four-phonon scattering.", "A separate calculation of its harmonic spectrum, by frozen waves, found no imaginary mode at its own wavevectors."]}, "run_times": {"this_property": ["Drawing of randomly displaced supercells: 4 s on 4 vCPUs (Intel Xeon).", "r²SCAN single point, 72 runs: from 9 s (128 atoms, 1 k-point) to 77 s (160 atoms, 4 k-points) on 16 vCPUs, summing to 32 min.", "r²SCAN single point, 2 runs (96 atoms, 1 k-point): 24 to 33 s each on 4 vCPUs (Intel Xeon).", "r²SCAN DFPT permittivity and Born charges with their ground state (32 atoms, 24 k-points, further k-points of its own for the field's response): 42 s on 16 vCPUs (Intel Xeon).", "phono3py and FourPhonon, phonon Boltzmann transport with three-phonon scattering and randomly sampled four-phonon processes, after a fit of force constants to given forces (32 atoms, 225 three-phonon q-points): 15 min on 16 vCPUs (Intel Xeon).", "Together these used 13 vCPU-hours."]}}